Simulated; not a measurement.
{"formula": "Pd5Bi2", "space_group": "C2/m", "property": "orbital make-up of the electronic states", "method": {"name": "r²SCAN, with Löwdin's projections of the states", "program": "our DFT code", "known_error": "In our tests on 61 crystals, our DFT code and VASP agreed within 0.05 eV on a centre and 1 point on a share nine times in ten, but another choice of orbitals often changes a share by 10 to 60% of itself, and typically moves a centre by 0.1 eV, or by 0.3 for an early metal's d and 0.7 for a metal's p."}, "notes": ["Our DFT code projects the states on free atoms' orbitals, made orthogonal by Löwdin's method, and our own script averages over energy, so counts and shares are approximate.", "A shell's centre is the mean energy of the middle 80% of its filled states, over all its element's atoms, and its marks are the means around their 10% and 90% points. Its count includes its share of the bonds, so a formally empty shell has one too.", "Energies are from the Fermi level, and states are counted down to −12 eV, or −17 for Bi 6s and Bi 6p. A shell may have gaps between its marks, so its centre is a mean and needn't be a level. Weight in a distant band can pull a mark far out, and the centre too.", "Densities of states are of both spins, and are converged to about 5%, except beside narrow peaks and in dips. Those at the Fermi level are averaged over about 0.1 eV, so beside a steep edge they take in its tail.", "The rest of the states lies in shells that aren't named, such as most elements' outer s, or in no orbital, as between the atoms. Most metals' empty p shells aren't projected on, so their neighbours' counts and shares take in part of that weight.", "These states are calculated without spin–orbit coupling, which would split Bi 6p."], "caution": "The crystal's structure or ground state is in some doubt; see the notes after the results.", "values": {"filled_shells": {"Pd 4d": {"electrons_per_atom": 9.4, "centre_eV": -2.71, "lower_mark_eV": -4.6, "upper_mark_eV": -1.1}, "Bi 6s": {"electrons_per_atom": 1.7, "centre_eV": -11.26, "lower_mark_eV": -12.3, "upper_mark_eV": -3.6}, "Bi 6p": {"electrons_per_atom": 3.1, "centre_eV": -4.02, "lower_mark_eV": -5.8, "upper_mark_eV": -0.8}}, "states_at_the_fermi_level_per_eV_per_atom": 0.4, "mean_states_per_eV_per_atom_in_ranges_from_the_fermi_level": {"−1.5 to 0 eV": 0.99, "−0.3 to 0 eV": 0.46, "0 to 0.3 eV": 0.46, "0 to 1.5 eV": 0.38}, "shares_at_the_fermi_level_percent": {"Pd 4d": 52, "Bi 6p": 31, "Bi 6s": 4, "the rest": 12}, "states_at_the_fermi_level_per_eV_per_atom_of_its_element": {"Pd 4d": 0.29, "Bi 6s": 0.059, "Bi 6p": 0.44}}, "structure": {"cell": {"a": 14.292, "b": 5.863, "c": 6.785, "beta": 117.19}, "sites": [["Pd", "4g", 0, 0.249, 0], ["Pd", "4i", 0.132, 0, 0.8562], ["Pd", "4i", 0.4041, 0, 0.5883], ["Pd", "8j", 0.2268, 0.2517, 0.2639], ["Bi", "4i", 0.1006, 0, 0.4038], ["Bi", "4i", 0.3704, 0, 0.1445]], "relaxed_in": "r²SCAN", "starting_structure": "a calculated one from the Materials Project"}, "ground_state": {"method": "r²SCAN", "program": "our DFT code", "energy_above_hull_meV_per_atom": 0, "magnetic_order": "none"}, "notes_on_the_results": {"notes": ["Within 1.5 eV of the Fermi level the density of states, per eV and atom and averaged over about 0.1 eV, is highest (1.85) at −1.45 eV. Within 1.5 eV of the Fermi level it is lowest (0.31) at +1.35 eV.", "The remaining notes are on the crystal's structure and ground state.", "Learned potentials relaxed some other structures of this formula and put them higher, and DFT didn't calculate them, so one may still be lower."]}, "run_times": {"this_property": ["Our DFT code, r²SCAN single point with density of states (14 atoms, 294 k-points, 1,859-point k-mesh for the density of states): 91 s on 16 vCPUs (AMD EPYC)."]}}